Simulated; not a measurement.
{"formula": "Cs6Au2BrCl3", "space_group": "C2/m", "property": "refractive index and optical absorption", "method": {"name": "r²SCAN+rVV10 by independent particles, moved to HSE06's gap, without excitons, local fields, phonons or spin–orbit coupling", "program": "dft", "known_error": "In our tests on 54 crystals with direct gaps over 1.2 eV, it missed the refractive index measured below the gap by 3% on average, while Abbe numbers were about a quarter too high, and absorption near the edge was often only half the measured."}, "notes": ["If p, d or f levels of Au form a band edge, spin–orbit coupling mixes them, which can brighten a weak or forbidden transition, though not one that parity forbids.", "The onsets share the error of HSE06's gap. In our tests on 150 semiconductors to which it gave 1 to 4 eV, HSE06 missed the measured gap by 0.3 eV on average, and was up to about 1 eV too narrow in ionic ones.", "Coordinates of k are in the reciprocal axes of the conventional cell.", "The remaining notes are on the crystal's structure and ground state.", "In our tests on compounds of Rh, Ir, Pd, Pt or Au with oxygen or a halogen, the gap in r²SCAN+rVV10 was typically 30 to 50% narrower than HSE06's, which may itself be too wide."], "structure": {"cell": {"a": 21.758, "b": 4.961, "c": 10.005, "beta": 103.8}, "sites": [["Cs", "4i", 0.1637, 0, 0.5931], ["Cs", "4i", 0.1698, 0, 0.0805], ["Cs", "4i", 0.4983, 0, 0.2574], ["Au", "4i", 0.3322, 0, 0.6621], ["Br", "2a", 0, 0, 0], ["Cl", "2c", 0, 0, 0.5], ["Cl", "4i", 0.3339, 0, 0.1637]], "relaxed_in": "r²SCAN+rVV10", "starting_structure": "a calculated one from the Alexandria database"}, "values": {"refractive_index_at_long_wavelengths": 1.78, "electronic_permittivity": 3.17, "refractive_index_at_589_nm": 1.85, "refractive_index_at_589_nm_by_polarisation": {"at 36° from c": 1.84, "at 50° from a": 1.85, "along b": 1.85}, "birefringence_at_long_wavelengths": 0.003, "birefringence_at_589_nm": 0.01, "abbe_number": 15, "onset_of_direct_absorption_at_1_per_μm_eV": 3.95, "onset_above_band_gap_eV": 0.21, "onset_of_direct_absorption_at_10_per_μm_eV": 3.99, "direct_absorption_at_589_nm_per_μm": 0, "efficiency_of_an_ideal_solar_cell_0.5_μm_thick_by_direct_absorption_percent": 0.1}, "ground_state": {"method": "r²SCAN+rVV10", "program": "dft", "energy_above_hull_meV_per_atom": 65, "magnetic_order": "none"}, "notes_on_the_results": {"notes": ["Every transition is moved up by 0.32 eV, which makes the least direct gap 3.88 eV, as in HSE06. The band gap in HSE06 is 3.74 eV, and without phonons nothing is absorbed between the two.", "The transition across r²SCAN+rVV10's least direct gap, at the zone-boundary point k = (1, 0, −0.5), is forbidden or nearly so: its Kane energy 2|p|²/m is under 0.01 eV. The first transition at that point whose mean Kane energy is 1 eV or more lies 0.14 eV higher.", "The polarisations' onsets lie close together: their spread, from where one reaches 1 per μm to where all do, is 0.08 eV.", "Up to 11 eV, the mean ε₂, smoothed by 0.1 eV, has peaks of 3.2 at 4.3 eV, 3.3 at 4.8 eV, 2.5 at 5.9 eV and 2.0 at 8.6 eV."]}, "run_times": {"this_property": ["HSE06 single point with band energies (12 atoms, 15 k-points, bands at 8 k-points): 48 s on 16 vCPUs (Intel Xeon).", "r²SCAN+rVV10 single point with independent-particle optics (12 atoms, 36 k-points, 147 bands, k·p interpolation between the k-points): 2.5 min on 4 vCPUs (Intel Xeon).", "r²SCAN+rVV10 single point with independent-particle optics (12 atoms, 36 k-points, 1 k-point for the optics, 39 empty bands): 1.7 min on 4 vCPUs (Intel Xeon).", "Together these used 30 vCPU-minutes."]}}